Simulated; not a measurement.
{"formula": "Rb6Si2OS6", "space_group": "P2_1/c", "property": "relaxed structure and formation energy", "method": {"name": "r²SCAN+rVV10", "program": "dft"}, "notes": ["A learned potential took the relaxation's first steps, and DFT finished it. No distortion of lower symmetry was looked for, except any that an order of spins or orbitals brings, so the crystal may be unstable against one.", "The hull is built from a list of measured and predicted phases of these elements, in the same method. Most of those were relaxed by a learned potential and then loosely by DFT, which in a few left the potential's cell as it was.", "A label such as Rb1 counts that element's sites, in the structure's order.", "Our list of phases has no other structure of this formula, so none was compared.", "The gap in r²SCAN+rVV10 is typically 20 to 30% too narrow, by our tests."], "values": {"formation_energy_eV_per_atom": -1.563, "energy_above_hull_meV_per_atom": 0, "cohesive_energy_eV_per_atom": 3.96, "band_gap_eV": 3.65, "gap_is_direct": true, "least_direct_gap_eV": 3.65, "density_g_per_cm3": 3.03, "volume_Å3_per_atom": 28.42, "magnetic_order": "none", "dimensions_of_bonding": 3, "is_polar": false, "nearest_neighbours_Å": {"Si–O": 1.64, "Si–S": 2.12, "Rb–S": 3.22}, "neighbours": {"Rb1": "7 S at 3.35 to 3.98 Å, 2 O at 3.71 and 3.86 Å, 2 Si at 3.73 and 3.80 Å and 2 Rb at 3.82 and 3.93 Å", "Rb2": "6 S at 3.30 to 3.55 Å, 1 Si at 3.59 Å and 1 O at 3.63 Å", "Rb3": "6 S at 3.22 to 3.66 Å", "Si": "1 O at 1.64 Å and 3 S (1 at 2.12 and 2 at 2.13 Å) [SiOS₃ tetrahedron, angles 105 to 114°]", "O": "2 Si at 1.64 Å (180° apart) and 4 Rb (2 at 3.63 and 2 at 3.71 Å)", "S1": "1 Si at 2.13 Å and 7 Rb at 3.32 to 3.98 Å", "S2 and S3": "1 Si at 2.12 to 2.13 Å and 6 Rb at 3.22 to 3.61 Å"}, "shortest_distances_of_other_pairs_Å": {"Si–Si": 3.28}, "lowest_mixture_of_other_formulas": [{"formula": "Rb4SiS4", "space_group": "P-43n", "share_of_atoms": 0.9, "formation_energy_eV_per_atom": -1.381, "structure_is_by_analogy": true}, {"formula": "SiO2", "space_group": "P3_221", "share_of_atoms": 0.1, "formation_energy_eV_per_atom": -3.055, "structure_is_from": "the Materials Project"}], "energy_above_that_mixture_meV_per_atom": -15}, "structure": {"cell": {"a": 8.859, "b": 11.994, "c": 8.605, "beta": 111.19}, "sites": [["Rb", "4e", 0.0519, 0.2203, 0.696], ["Rb", "4e", 0.2677, 0.5611, 0.2759], ["Rb", "4e", 0.4962, 0.1707, 0.4919], ["Si", "4e", 0.1801, 0.5103, 0.6458], ["O", "2a", 0, 0, 0], ["S", "4e", 0.1583, 0.021, 0.38], ["S", "4e", 0.2553, 0.6762, 0.6273], ["S", "4e", 0.325, 0.113, 0.0896]], "relaxed_in": "r²SCAN+rVV10", "before_relaxation": {"source": "a guess, made by putting other elements into another crystal's structure, and relaxing or resizing it with learned potentials", "space_group": "P2_1/c", "cell": {"a": 9.03, "b": 12.153, "c": 8.7, "beta": 112.06}, "sites": [["Rb", "4e", 0.0447, 0.2225, 0.7056], ["Rb", "4e", 0.2729, 0.5595, 0.2757], ["Rb", "4e", 0.4935, 0.1734, 0.4902], ["Si", "4e", 0.1799, 0.51, 0.6437], ["O", "2a", 0, 0, 0], ["S", "4e", 0.162, 0.0194, 0.3777], ["S", "4e", 0.2568, 0.6732, 0.6244], ["S", "4e", 0.32, 0.1135, 0.0882]]}}, "notes_on_the_results": {"notes": ["Through its 1 O and 3 S, Si shares a corner with 1 Si (Si–O–Si 180°). That count leaves out Rb.", "The formation energy is relative to bcc Rb, diamond Si, O₂ molecules and orthorhombic S₈.", "No moments survive from a start with parallel spins.", "The band gap is direct, at Γ."], "on_the_method": {"known_error": "On compounds with a large volume per atom in our tests, it missed measured formation enthalpies by 0.06 eV per atom and volumes by 1.7% on average. Its competing phases and elements may have used any of our builds. Put on one zero, their energies agreed within 0.13 meV per atom in nine of ten, but about one magnetic run in fifty ended in another state."}}, "run_times": {"relaxation_and_ground_state": ["The learned potential PET-MAD, first guess at the structure, which DFT may not use (30 atoms): 10 s on 4 vCPUs (AMD EPYC).", "r²SCAN+rVV10 single point, 2 runs (30 atoms): 15 s (12 k-points, spin-polarised) and 32 s (48 k-points) on 16 vCPUs (Intel Xeon).", "r²SCAN+rVV10 relaxation (30 atoms, 12 k-points, 5 steps): 21 s on 16 vCPUs (Intel Xeon).", "r²SCAN+rVV10 single point with band energies, 2 runs (30 atoms, 12 k-points): 17 s (bands at 5 k-points) and 49 s (bands at 54 k-points) on 16 vCPUs (Intel Xeon).", "Together these used 36 vCPU-minutes."]}}